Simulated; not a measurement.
{"formula": "Au2Ga2Sn", "space_group": "P6_3/mmc", "property": "Mössbauer parameters", "of": {"nucleus": "197Au"}, "method": {"name": "r²SCAN", "program": "dft", "known_error": "Those of linear gold(I) were 11 to 38% too small, and those of square-planar gold(III) up to 1.9 mm/s off, most of all where the measured one is near zero."}, "notes": ["Spin–orbit coupling is left out, which can move the gradients at and beside Au and Sn. In our tests it moved some heavy elements' by next to nothing, and Bi's in Bi₂Se₃ by over half.", "The line was fitted to shifts from −1.47 to +2.45 mm/s, so one outside that range may be further off."], "values": {"sites": {"Au": {"isomer_shift_mm_per_s": null, "quadrupole_splitting_mm_per_s": -0.46, "Vzz_1e21_V_per_m2": -4.34, "asymmetry": 0, "Vzz_axis": "along c (towards a neighbouring Ga)"}}}, "structure": {"cell": {"a": 4.28, "c": 12.853}, "sites": [["Au", "4f", "1/3", "2/3", 0.1368], ["Ga", "4f", "1/3", "2/3", 0.5652], ["Sn", "2b", 0, 0, 0.25]], "relaxed_in": "r²SCAN", "starting_structure": "a calculated one, made by putting other elements into a structure from the Materials Project or the Crystallography Open Database and relaxing it with the learned potential PET-OMat"}, "ground_state": {"method": "r²SCAN", "program": "dft", "energy_above_hull_meV_per_atom": 0, "magnetic_order": "none"}, "notes_on_the_results": {"notes": ["The parameters are for atoms at rest. Velocities are for the γ ray of 77.3 keV. The splitting has the sign of eQVzz, for the ground level's tabulated quadrupole moment Q of +547 mb (Stone, IAEA, INDC(NDS)-0833, 2021).", "At Au the isomer shift comes out as +3.82 mm/s.", "By Löwdin's projections in the DFT code, Au's d orbitals hold 9.54 electrons, and dxy + dx²−y² − (dxz + dyz)/2 − dz² is +0.01, with z along the axis of Vzz. These counts move charge from anions to cations, so they compare only between sites with like neighbours, and to about 0.03 electron. A positive imbalance makes Vzz more positive, but uneven p orbitals, which aren't counted, often outweigh it.", "The isomer shift is against a source in Pt, from the density at the nucleus by a straight line that is fitted to the measured shifts of 12 sites. It misses those by nearly a fifth of their range, so the shift isn't given as a value."]}, "run_times": {"this_property": ["r²SCAN single point with electric field gradients (10 atoms, 2,527 k-points): 38 s on 4 vCPUs (Intel Xeon).", "r²SCAN single point with electric field gradients on a coarser k-mesh as a check (10 atoms, 1,125 k-points): 44 s on 4 vCPUs (Intel Xeon).", "r²SCAN single point (10 atoms, 576 k-points): 27 s on 4 vCPUs (AMD EPYC).", "Together these used 7.3 vCPU-minutes."]}}